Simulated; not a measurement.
{"formula": "CuCr4S8", "space_group": "F-43m", "property": "band gap", "method": {"name": "HSE06, without phonons or spin–orbit coupling", "program": "dft", "known_error": "In our tests HSE06 left no gap in two magnets that are measured to have one of about 1 eV or more."}, "notes": ["The calculation keeps the crystal's symmetry, so it could miss a gap that needs orbitals or charges to order, or atoms to pair.", "The remaining notes are on the crystal's structure and ground state.", "Without a U, r²SCAN can turn an insulating sulfide or selenide with moments into a metal, as r²SCAN did GaV₄S₈ in our tests, though most such metals had no gap in HSE06 either.", "r²SCAN can give a metal moments that are too large, or that the real one lacks, and can choose the wrong order."], "structure": {"cell": {"a": 9.702}, "sites": [["Cu", "4a", 0, 0, 0], ["Cr", "16e", 0.3816, 0.3816, 0.3816], ["S", "16e", 0.133, 0.133, 0.133], ["S", "16e", 0.6222, 0.6222, 0.6222]], "relaxed_in": "r²SCAN", "starting_structure": "a calculated one from the Alexandria database"}, "values": {"band_gap_eV": 0.0}, "ground_state": {"method": "r²SCAN", "program": "dft", "energy_above_hull_meV_per_atom": 55, "band_gap_eV": 0.0, "magnetic_order": "ferromagnetic"}, "notes_on_the_results": {"notes": ["Neither spin has a gap at the Fermi level in HSE06."]}, "run_times": {"this_property": ["HSE06 single point with band energies, 2 runs (13 atoms, 4×4×4 k-mesh, bands at 1 k-point, spin-polarised): 66 to 78 s each on 16 vCPUs (AMD EPYC).", "PBEsol+U single point, 6 runs (13 atoms, 16 k-points, spin-polarised): 6 to 9 s each on 4 vCPUs (AMD EPYC), summing to 46 s.", "PBEsol+U search for the lowest filling of the orbitals (13 atoms, 16 k-points, spin-polarised, light settings): 5 s on 4 vCPUs (AMD EPYC).", "Together these used 42 vCPU-minutes."]}}